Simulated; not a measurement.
{"formula": "KCrVBr6", "space_group": "P-31c", "property": "orbital make-up of the electronic states", "method": {"name": "r²SCAN+U+rVV10 (U = 1 eV on Cr and 1 eV on V), with Löwdin's projections of the states", "program": "our DFT code", "known_error": "In our tests on eleven compounds of Cr to Ni, VASP's U, which acts on other orbitals than our DFT code's, gave the d states 1 to 9 points more of the valence edge, in one made the lowest empty state another band's, and moved the d states' centre up by up to 0.4 eV and the anion's p down by up to 0.6 in the five where those were compared, while another choice of orbitals often changes a share by 10 to 60% of itself."}, "notes": ["Our DFT code projects the states on free atoms' orbitals, made orthogonal by Löwdin's method, and our own script averages over energy, so counts and shares are approximate.", "A shell's centre is the mean energy of the middle 80% of its filled states, over all its element's atoms, and its marks are the means around their 10% and 90% points. Its count includes its share of the bonds, so a formally empty shell has one too.", "Energies are from the valence-band top, and states are counted down to −17 eV. A shell may have gaps between its marks, so its centre is a mean and needn't be a level. Weight in a distant band can pull a mark far out, and the centre too.", "The U lowers the filled states of the shell that it acts on and raises the empty ones, so these figures depend on its size.", "The shares of the highest filled and the lowest empty state are means over any states that are degenerate with them. Those within 0.3 eV can differ, since a flatter band nearby can outweigh that state.", "The rest of the states lies in shells that aren't named, such as most elements' outer s, or in no orbital, as between the atoms. Most metals' empty p shells aren't projected on, so their neighbours' counts and shares take in part of that weight.", "These states are calculated without spin–orbit coupling, which would split Br 4p.", "The remaining notes are on the crystal's structure and ground state.", "In our tests on five chlorides and bromides, the gap in r²SCAN with a U was up to 1.5 eV too narrow.", "r²SCAN+U+rVV10 can choose the wrong magnetic order, or give one to a crystal that really has none."], "caution": "The crystal's structure or ground state is in some doubt; see the notes after the results.", "structure": {"cell": {"a": 6.652, "c": 14.245}, "sites": [["K", "2b", 0, 0, 0], ["Cr", "2c", "1/3", "2/3", 0.25], ["V", "2d", "2/3", "1/3", 0.25], ["Br", "12i", 0.0115, 0.3696, 0.1474]], "relaxed_in": "r²SCAN+U+rVV10 (U = 1 eV on Cr and 1 eV on V)", "starting_structure": "a calculated one from the Alexandria database"}, "values": {"filled_shells": {"K 3p": {"electrons_per_atom": 6.0, "centre_eV": -13.36, "lower_mark_eV": -13.4, "upper_mark_eV": -13.3}, "Cr 3d": {"electrons_per_atom": 4.5, "centre_eV": -3.31, "lower_mark_eV": -5.0, "upper_mark_eV": -1.9}, "V 3d": {"electrons_per_atom": 3.6, "centre_eV": -0.81, "lower_mark_eV": -3.6, "upper_mark_eV": 0.0}, "Br 4p": {"electrons_per_atom": 5.5, "centre_eV": -2.97, "lower_mark_eV": -4.5, "upper_mark_eV": -1.7}}, "shares_within_0.3_eV_of_the_valence_band_top_percent": {"V 3d": 81, "Br 4p": 16, "Cr 3d": 2, "the rest": 1}, "shares_within_0.3_eV_of_the_conduction_band_bottom_percent": {"Cr 3d": 54, "Br 4p": 38, "V 3d": 3, "the rest": 5}, "shares_of_the_highest_filled_state_percent": {"V 3d": 75, "Br 4p": 21, "Cr 3d": 3, "the rest": 1}, "shares_of_the_lowest_empty_state_percent": {"Cr 3d": 57, "Br 4p": 35, "V 3d": 2, "the rest": 7}, "other_spins_edge_below_the_valence_band_top_eV": 1.54, "other_spins_edge_above_the_conduction_band_bottom_eV": 1.64, "top_and_bottom_have_opposite_spins": false}, "ground_state": {"method": "r²SCAN+U+rVV10", "program": "our DFT code", "energy_above_hull_meV_per_atom": 28, "magnetic_order": "ferromagnetic", "kind_of_order_is_decided_in_this_method": false}, "notes_on_the_results": {"notes": ["The highest energy at which K 3p holds most of the states is −13.30 eV, and the next band begins 8.05 eV above that.", "The remaining notes are on the crystal's structure and ground state.", "The magnetic order is undecided, since the lowest states are too close to rank with confidence."]}, "run_times": {"this_property": ["Our DFT code, r²SCAN+U+rVV10 single point with density of states (18 atoms, 75 k-points, 400-point k-mesh for the density of states, spin-polarised): 88 s on 16 vCPUs (Intel Xeon)."]}}